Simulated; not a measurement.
{"formula": "MgZn2Cl6", "space_group": "Ibam", "property": "band gap", "method": {"name": "HSE06, without phonons or spin–orbit coupling, but for the values that name the coupling", "program": "dft"}, "notes": ["Coordinates of k are in the reciprocal axes of the conventional cell."], "caution": "The crystal's structure or ground state is in some doubt; see the notes after the results.", "values": {"band_gap_eV": 6.01, "gap_type": "indirect, but nearly direct", "valence_top_at": "zone-boundary point k = (0, 1, 0)", "conduction_bottom_at": "Γ", "least_direct_gap_eV": 6.04, "least_direct_gap_at": "Γ", "band_gap_with_spin_orbit_eV": 6.0}, "structure": {"cell": {"a": 6.06, "b": 12.889, "c": 12.235}, "sites": [["Mg", "4a", 0, 0, 0.25], ["Zn", "8j", 0.1174, 0.1752, 0], ["Cl", "8j", 0.2445, 0.3422, 0], ["Cl", "16k", 0.2453, 0.3977, 0.3465]], "relaxed_in": "r²SCAN+rVV10", "starting_structure": "a calculated one from the Alexandria database"}, "ground_state": {"method": "r²SCAN+rVV10", "program": "dft", "energy_above_hull_meV_per_atom": 57, "band_gap_eV": 5.09, "magnetic_order": "none"}, "notes_on_the_results": {"notes": ["The gap with spin–orbit coupling is HSE06's, less the 0.01 eV that the coupling takes from the gap in r²SCAN on this structure.", "The remaining notes are on the crystal's structure and ground state.", "The crystal's relaxation moved far from the starting structure.", "The crystal's relaxation began in space group C2/c with 18 atoms in the primitive cell, and ended within 0.03 Å of the higher symmetry of space group Ibam."], "on_the_method": {"known_error": "In our tests on 19 halides to which it gave over 6 eV, HSE06 was 2 eV narrower than the measured gap on average."}}, "run_times": {"this_property": ["HSE06 single point with band energies (18 atoms, 12 k-points, bands at 3 k-points): 19 s on 16 vCPUs (Intel Xeon).", "r²SCAN single point (18 atoms, 24 k-points): 25 s on 4 vCPUs (Intel Xeon).", "r²SCAN single point (18 atoms, 81 k-points): 11 s on 16 vCPUs (Intel Xeon).", "r²SCAN single point with band energies, 2 runs (18 atoms, 24 k-points): 10 s (bands at 20 k-points) and 23 s (bands at 70 k-points) on 16 vCPUs (Intel Xeon).", "r²SCAN single point with band energies (18 atoms, 24 k-points, bands at 17 k-points): 29 s on 4 vCPUs (Intel Xeon).", "r²SCAN+SOC single point with band energies (18 atoms, 24 k-points, with a search for the band edges over many further k-points): 35 s on 16 vCPUs (Intel Xeon).", "Together these used 30 vCPU-minutes.", "Of these, the runs added for a study of the band edges with spin–orbit coupling (methods run: r²SCAN, r²SCAN+SOC) used 25 vCPU-minutes.", "A calculation may also rest on runs that weren't added for it."]}}